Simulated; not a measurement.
{"formula": "CrTiF6", "space_group": "I4/mmm", "property": "magnetic ground state among collinear orders", "method": {"name": "r²SCAN+U (U = 1 eV on Cr and 1.4 eV on Ti)", "program": "dft", "known_error": "On oxides and halides with a U in our tests, it told rightly whether a magnet has a net moment or is an antiferromagnet in 158 of 184, missed measured ordered moments by 0.3 μB on average, and gave an order to 10 of 11 that really have none. Its competing phases and elements may have used any of our builds. Put on one zero, their energies agreed within 0.13 meV per atom in nine of ten, but about one magnetic run in fifty ended in another state."}, "notes": ["The moments are spins alone, and a site's is that within a sphere whose radius is about 0.4 of its atom's shortest bond.", "In our tests on five chlorides and bromides, the gap in r²SCAN with a U was up to 1.5 eV too narrow. We have tested no fluoride, whose gap may be several eV too narrow."], "caution": "Some of these results are doubtful; see the notes after them.", "values": {"magnetic_order": "antiferromagnetic", "kind_of_order_is_decided_in_this_method": true, "net_moment_μB_per_formula_unit": 0.0, "site_moments_μB": {"Cr": [3.11, -3.11], "Ti": [0.04, -0.04]}, "list_of_orders": [{"order": "the ground state's order (spins opposed in all of the Cr–Cr pairs at 5.49 Å and half at 5.66 Å)", "energy_meV_per_magnetic_atom": -1.3}, {"order": "spins opposed in none of the Cr–Cr pairs at 5.49 Å and all at 5.66 Å", "energy_meV_per_magnetic_atom": -0.3}, {"order": "spins opposed in half of the Cr–Cr pairs at 5.49 Å and half at 5.66 Å", "energy_meV_per_magnetic_atom": -0.3}, {"order": "parallel spins", "energy_meV_per_magnetic_atom": 0}]}, "structure": {"cell": {"a": 5.491, "c": 8.235}, "sites": [["Cr", "2a", 0, 0, 0], ["Ti", "2b", 0, 0, 0.5], ["F", "4e", 0, 0, 0.2755], ["F", "8h", 0.2563, 0.2563, 0]], "relaxed_in": "r²SCAN+U (U = 1 eV on Cr and 1.4 eV on Ti)", "starting_structure": "a calculated one, made by putting other elements into a structure from the Materials Project or the Crystallography Open Database and relaxing it with the learned potential PET-OMat"}, "ground_state": {"method": "r²SCAN+U", "program": "dft", "energy_above_hull_meV_per_atom": 78}, "notes_on_the_results": {"notes": ["By their coarse meshes of k-points, the list's energies can be several meV off.", "The crystal lies 78 meV per atom above another structure of this formula, one from our own calculations in space group P-1.", "Spins are opposed in all of the Cr–Cr pairs at 5.49 Å and in half at 5.66 Å. The spins form alternating (110) layers, 3.9 Å apart.", "This is the lowest state found from four collinear starts. The list's distances and energies, per Cr, are from rougher runs with fewer k-points, on the structure relaxed from parallel spins. With the full k-points, and relaxed only where that promised a gain, this state lies 1.2 meV per Cr below parallel spins. Relaxing this order promised next to no gain, so its structure is the one to which the parallel start relaxed.", "The electrons with a U may settle in several states, and this is the lowest that a search found in this cell."]}}